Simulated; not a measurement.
{"formula": "Ti3RhN", "space_group": "Cmcm", "property": "pair of antisites", "of": {"defect": "Rh and Ti on each other's sites", "charge": 0}, "method": {"name": "r²SCAN supercell, relaxed in a fixed cell", "program": "dft", "known_error": "It wasn't checked against measurement; in our tests larger cells changed it by up to 0.52 eV, and may change it by more where the two atoms aren't neighbours or leave their sites."}, "notes": ["Two nearby atoms of unlike elements, from among Rh and Ti, were exchanged in a supercell of 80 atoms that repeats every 10.1 Å, and all atoms were relaxed in the fixed cell.", "An element's sites are numbered in the order in which the structure lists them."], "structure": {"cell": {"a": 2.981, "b": 10.951, "c": 8.192}, "sites": [["Ti", "4c", 0, 0.0487, 0.25], ["Ti", "8f", 0, 0.3745, 0.0544], ["Rh", "4c", 0, 0.7446, 0.25], ["N", "4a", 0, 0, 0]], "relaxed_in": "r²SCAN", "starting_structure": "a calculated one from the Alexandria database"}, "values": {"energy_to_exchange_two_nearby_atoms_eV": 3.18}, "ground_state": {"method": "r²SCAN", "program": "dft", "energy_above_hull_meV_per_atom": 0, "magnetic_order": "none"}, "notes_on_the_results": {"notes": ["The cheapest pair is Rh–Ti1 (2.61 Å), whose exchange takes 3.18 eV.", "The mean distance to the atoms that were nearest to each site goes from 2.66 to 2.72 Å with Ti on Rh's site (1 Rh and 7 Ti, which end at 2.54 to 2.85 Å) and from 2.12 to 2.11 Å with Rh on Ti1's site (2 N).", "The exchanged atoms' moments: Ti +0.3 μB, against +0.0 on its own site. Each is counted in a sphere whose size follows the atom's shortest bond, so part of a change can come from that. It has a moment of 0.86 μB.", "A learned potential (PET-OMat) gave DFT its first guesses, and found no other low minimum by pushing the atoms around this pair, leaving aside any in which it goes back. Also relaxed: Rh–Ti2 (2.61 Å), 0.20 eV higher; Rh–Ti2 (2.81 Å), 0.71 eV higher. That comparison is only on the relaxation's coarser k-points."]}, "run_times": {"this_property": ["The learned potential PET-OMat, relaxations of a supercell with an antisite pair (80 atoms, 3 defect positions): 23 s on 16 vCPUs (AMD EPYC).", "r²SCAN relaxation in a fixed cell, 6 runs (80 atoms, 16 k-points): from 32 s (4 steps) to 5.5 min (spin-polarised, 5 steps) on 16 vCPUs, summing to 16 min.", "r²SCAN single point, 6 runs: from 65 s (10 atoms, 1,152 k-points) to 15 min (80 atoms, 144 k-points, spin-polarised) on 16 vCPUs, summing to 30 min.", "r²SCAN single point (10 atoms, 128 k-points): 33 s on 4 vCPUs (Intel Xeon).", "Together these used 12 vCPU-hours.", "Its runs, timed or not, include those on the perfect crystal."]}}